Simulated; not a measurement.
{"series": "Ru(C6H6)(tmm)* + O* → Ru(C6H6)* + CH2C(CH2)CH2O* (tmm is trimethylenemethane, C4H6) (C6H6 is benzene, C6H6) on Ru(0001)", "what_changes": "the layer that covers the face", "about": "These values are gathered from the members' own records, and the series may have further members that aren't given here. A pair of members is compared in the methods that have both. The methods disagree on it if two put it in opposite orders, each by more than any stated margin, and it's otherwise too close to tell if one is within that margin. Signs are counted likewise. A percentage is null where the mean size is within the margin. Agreement between methods doesn't show that they're right.", "quantities": [{"quantity": "the top above the reactants, in eV", "methods_and_checks": ["Plane-wave PAW DFT. rev-vdW-DF2 made the structures and vibrations, from starts that learned potentials proposed, and r²SCAN+rVV10, optB88-vdW and RPBE are single points on those structures. optB88-vdW is close kin to rev-vdW-DF2, so their agreement shows little. RPBE has no dispersion, so it binds large fragments too weakly, to the slab and to each other. A star marks what is adsorbed. Energies are electronic, with no zero-point energy unless they say so. PET-MAD ran with D3 dispersion. A covered cell keeps its whole layer, and no barrier to getting through that is counted. Against 15 barriers of small molecules on Ru, Rh, Ir and NiAl, derived from measurements (three are those of functionals that match molecular beams, one of them RPBE), the mean absolute error was 0.41 eV (46% of the mean size) in rev-vdW-DF2, 0.50 (55%) in r²SCAN+rVV10, 0.35 (39%) in optB88-vdW and 0.16 (18%) in RPBE. On average rev-vdW-DF2 put the 7 from the gas 0.56 eV (77%) too low, the 5 splittings on the surface 0.29 eV (31%) too low and the 3 recombinations 0.28 eV (22%) too high. In rev-vdW-DF2, 29 differences between them of over 0.2 eV (0.87 on average) were 58% off, and 86% had the right sign. So rev-vdW-DF2 missed our pass mark (0.2 eV and 25%, with differences under 50% off and 85% right in sign). RPBE met it. Trends between faces are barely tested. No measured case had a halogen, a precursor or a large ligand, or was on Mo or a silicide. That check is of clean faces. Among spectators only two values were checked, water's binding among O on Ru and CO's barrier to burning among O on Rh (with 0.44 of a layer, against the measured 0.5), and the mean absolute error was 0.18 eV (20% of the mean size) in rev-vdW-DF2, 0.33 (37%) in r²SCAN+rVV10, 0.18 (21%) in optB88-vdW and 0.27 (30%) in RPBE. These are too few for a pass."], "members": [{"member": "none", "note": "On the lowest proposed path DFT couldn't converge this step's saddle, so the barrier is only an estimate, which may be too high or too low.", "r²SCAN+rVV10": 0.79, "optB88-vdW": 0.65, "RPBE": 0.41}, {"member": "O*, 16 in the cell, or 10.1 a nm²", "note": "On the lowest proposed path DFT couldn't converge this step's saddle, so the barrier is only an estimate, which may be too high or too low. Its own record lists doubts.", "rev-vdW-DF2": 2.56, "r²SCAN+rVV10": 2.45, "optB88-vdW": 2.24, "RPBE": 2.98}]}]}